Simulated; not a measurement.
{"formula": "MgPd4Pt2", "space_group": "C2/m", "property": "electric field gradients and quadrupole couplings", "method": {"name": "r²SCAN", "program": "our DFT code", "known_error": "These runs use's own PAW data, which differ from the ground state's."}, "notes": ["The gradients are for atoms at rest. Vzz is the tensor's principal value of largest size. A coupling is the size of eQVzz/h, for the isotope's tabulated quadrupole moment Q (Stone, IAEA, INDC(NDS)-0833, 2021). A site's number counts its element's sites in the structure's order.", "Spin–orbit coupling is left out, which can move the gradients at and beside Pt. In our tests it moved some heavy elements' by next to nothing, and Bi's in Bi₂Se₃ by over half.", "We haven't compared a gradient at Pt with measurement, so the known error doesn't cover it."], "caution": "Some of these results are doubtful; see the notes after them.", "structure": {"cell": {"a": 8.711, "b": 3.907, "c": 6.286, "beta": 98.99}, "sites": [["Mg", "2a", 0, 0, 0], ["Pd", "4i", 0.2868, 0, 0.8595], ["Pd", "4i", 0.4294, 0, 0.287], ["Pt", "4i", 0.1433, 0, 0.4275]], "relaxed_in": "r²SCAN", "starting_structure": "a calculated one from the Alexandria database"}, "values": {"sites": {"Mg": {"Vzz_1e21_V_per_m2": -0.25, "asymmetry": 0.42, "isotope": "25Mg", "quadrupole_coupling_size_MHz": 1.21, "highest_NQR_line_MHz": 0.35}, "Pd1": {"Vzz_1e21_V_per_m2": -1.01, "asymmetry": 0.02, "isotope": "105Pd", "quadrupole_coupling_size_MHz": 16.1, "highest_NQR_line_MHz": 4.83}, "Pd2": {"Vzz_1e21_V_per_m2": -1.25, "asymmetry": 0.55, "isotope": "105Pd", "quadrupole_coupling_size_MHz": 19.9, "highest_NQR_line_MHz": 5.68}, "Pt": {"Vzz_1e21_V_per_m2": -3.25, "asymmetry": 0.17, "Vzz_axis": "along c"}}}, "ground_state": {"method": "r²SCAN", "program": "our DFT code", "energy_above_hull_meV_per_atom": 36, "magnetic_order": "none"}, "notes_on_the_results": {"notes": ["By Löwdin's projections in our DFT code, Pt's d orbitals hold 9.03 electrons, and dxy + dx²−y² − (dxz + dyz)/2 − dz² is −0.13, with z along the axis of Vzz. These counts move charge from anions to cations, so they compare only between sites with like neighbours, and to about 0.03 electron. A positive imbalance makes Vzz more positive, but uneven p orbitals, which aren't counted, often outweigh it.", "The gradient at Pd1, Pd2 and Pt is what is left of large parts that cancel. In our repeats of gradients over 0.3 × 10²¹ V/m² that passed our other checks, our DFT code's and VASP's sizes differed by over a quarter at 3 of 36 sites of Pd.", "At Mg, Pd1 and Pd2, a coarser mesh of k-points may change the gradient by up to a quarter, or by 0.04 × 10²¹ V/m² where it is small."]}, "run_times": {"this_property": ["Our DFT code, r²SCAN single point with electric field gradients (7 atoms, 4,032 k-points): 65 s on 16 vCPUs (Intel Xeon).", "Our DFT code, r²SCAN single point with electric field gradients on a coarser k-mesh as a check (7 atoms, 1,920 k-points): 47 s on 4 vCPUs (Intel Xeon).", "Our DFT code, r²SCAN single point (7 atoms, 864 k-points): 15 s on 16 vCPUs (AMD EPYC).", "Together these used 24 vCPU-minutes."]}}